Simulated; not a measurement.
{"formula": "GdPtAs", "space_group": "P6_3/mmc", "property": "magnetic moments under pressure", "method": {"name": "r²SCAN, from cells of slightly less and more volume with the shape and atoms relaxed, at 0 K", "program": "dft", "known_error": "In our tests of r²SCAN on three strongly magnetic metals, the net moment's fall with pressure was within 12% of the measured one in two of them, but three times too small in YFe₂, and in 29 crystals whose d ln m/d ln V was 1 or more, another meta-GGA found no magnetic order in half, and typically differed by a factor of two in the rest."}, "notes": ["The values leave out spin–orbit coupling.", "The remaining notes are on the crystal's structure and ground state.", "r²SCAN can choose the wrong magnetic order in a metal."], "values": {"log_moment_slope_with_log_volume": 0.09, "hydrostatic_bulk_modulus_GPa": 111}, "structure": {"cell": {"a": 4.285, "c": 15.554}, "sites": [["Gd", "2a", 0, 0, 0], ["Gd", "2b", 0, 0, 0.25], ["Pt", "4f", "1/3", "2/3", 0.133], ["As", "4f", "1/3", "2/3", 0.618]], "relaxed_in": "r²SCAN", "starting_structure": "a calculated one from the Open Quantum Materials Database"}, "ground_state": {"method": "r²SCAN", "program": "dft", "energy_above_hull_meV_per_atom": 0, "magnetic_order": "ferromagnetic"}, "notes_on_the_results": {"notes": ["With 2% less and more volume (steps of 0.02 in ln V), and the shape and atoms relaxed, in the same magnetic order, the pressure changes by +2.32 and −2.13 GPa, which is a bulk modulus of 111 GPa. Each 1% of volume changes a by 0.19% and c by 0.61%.", "The integral of the spin density's size, which is 2.44 μB per atom, changes by −0.17% when squeezed and by +0.18% when stretched, so d ln m/d ln V is 0.09. The net moment changes by −0.011 and +0.012 μB per formula unit."]}, "run_times": {"this_property": ["r²SCAN relaxation in a fixed cell, 5 runs (12 atoms, 576 k-points, spin-polarised): from 35 s to 57 s (both of those: 2 steps) on 16 vCPUs (AMD EPYC), summing to 3.9 min."]}}